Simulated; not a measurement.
{"formula": "KSb5S8", "space_group": "Pc", "property": "relaxed structure and ground state", "method": {"name": "r²SCAN+rVV10", "program": "dft", "spin_orbit_shift_from": {"band gap": "r²SCAN+rVV10+SOC", "formation energy": "r²SCAN+rVV10+SOC"}, "in_general": "The crystal is relaxed with density functional theory in a plane-wave PAW code, using r²SCAN+rVV10, with spin. That is r²SCAN, a meta-GGA functional, with the nonlocal rVV10 term for dispersion forces. DFT starts from a learned potential's guess (PET-MAD or PET-OMat) where that lies near the starting structure, and from the starting structure too where the guess goes far. A few collinear magnetic orders are tried wherever a moment survives, and the relaxation keeps the starting symmetry unless such an order lowers it. All this is at 0 K, for perfectly ordered crystals, without zero-point energy, spin–orbit coupling or a Hubbard U."}, "values": {"volume_Å3_per_atom": 25.82, "density_g_per_cm3": 4.15, "formation_energy_eV_per_atom": -0.488, "cohesive_energy_eV_per_atom": 3.31, "band_gap_eV": 1.77, "least_direct_gap_eV": 1.79, "formation_energy_with_spin_orbit_eV_per_atom": -0.48, "band_gap_with_spin_orbit_eV": 1.7, "magnetic_order": "none"}, "structure": {"cell": {"a": 8.183, "b": 19.437, "c": 12.074, "beta": 131.16}, "sites": [["K", "2a", 0, 0.0507, 0], ["K", "2a", 0.0763, 0.441, 0.2703], ["Sb", "2a", 0.0549, 0.1294, 0.734], ["Sb", "2a", 0.2591, 0.2606, 0.2551], ["Sb", "2a", 0.2812, 0.2274, 0.5612], ["Sb", "2a", 0.4449, 0.3709, 0.0579], ["Sb", "2a", 0.4847, 0.0457, 0.4684], ["Sb", "2a", 0.5005, 0.4574, 0.7193], ["Sb", "2a", 0.6723, 0.1505, 0.2956], ["Sb", "2a", 0.68, 0.214, 0.0029], ["Sb", "2a", 0.8725, 0.2888, 0.8129], ["Sb", "2a", 0.9149, 0.3519, 0.5328], ["S", "2a", 0.0357, 0.1587, 0.2137], ["S", "2a", 0.0596, 0.4011, 0.8543], ["S", "2a", 0.077, 0.1105, 0.5429], ["S", "2a", 0.0961, 0.4606, 0.5517], ["S", "2a", 0.2483, 0.2781, 0.7317], ["S", "2a", 0.2973, 0.2243, 0.0818], ["S", "2a", 0.413, 0.0817, 0.9563], ["S", "2a", 0.4718, 0.4033, 0.2644], ["S", "2a", 0.513, 0.3423, 0.6034], ["S", "2a", 0.5118, 0.0355, 0.2797], ["S", "2a", 0.5509, 0.4927, 0.0547], ["S", "2a", 0.6286, 0.1972, 0.4648], ["S", "2a", 0.6517, 0.1661, 0.8058], ["S", "2a", 0.8562, 0.323, 0.0057], ["S", "2a", 0.8681, 0.0172, 0.6853], ["S", "2a", 0.914, 0.2936, 0.3518]], "relaxed_in": "r²SCAN+rVV10", "starting_structure": "a calculated one from the Materials Project", "before_relaxation": {"space_group": "Pc", "cell": {"a": 8.375, "b": 19.658, "c": 12.339, "beta": 131.91}, "sites": [["K", "2a", 0, 0.0506, 0], ["K", "2a", 0.0701, 0.4425, 0.2672], ["Sb", "2a", 0.0694, 0.1277, 0.739], ["Sb", "2a", 0.2727, 0.2591, 0.261], ["Sb", "2a", 0.2852, 0.2284, 0.5671], ["Sb", "2a", 0.4382, 0.3729, 0.059], ["Sb", "2a", 0.4984, 0.0451, 0.4709], ["Sb", "2a", 0.4991, 0.4591, 0.72], ["Sb", "2a", 0.6744, 0.1516, 0.2994], ["Sb", "2a", 0.695, 0.2163, 0.0095], ["Sb", "2a", 0.8708, 0.2893, 0.8156], ["Sb", "2a", 0.9265, 0.3507, 0.5367], ["S", "2a", 0.0456, 0.1606, 0.2173], ["S", "2a", 0.0553, 0.4003, 0.8542], ["S", "2a", 0.0817, 0.1117, 0.5479], ["S", "2a", 0.1004, 0.459, 0.5546], ["S", "2a", 0.2536, 0.2793, 0.734], ["S", "2a", 0.3062, 0.2233, 0.0896], ["S", "2a", 0.4256, 0.0807, 0.9591], ["S", "2a", 0.4696, 0.4059, 0.2628], ["S", "2a", 0.5157, 0.341, 0.6089], ["S", "2a", 0.5184, 0.037, 0.2827], ["S", "2a", 0.5389, 0.4934, 0.0532], ["S", "2a", 0.6364, 0.1969, 0.4676], ["S", "2a", 0.6543, 0.1684, 0.8114], ["S", "2a", 0.8676, 0.3228, 0.0107], ["S", "2a", 0.8795, 0.0176, 0.6876], ["S", "2a", 0.9205, 0.2935, 0.3573]]}}, "notes_on_the_results": {"notes": ["Relaxed KSb₅S₈: space group Pc, 56 atoms in the primitive cell, 25.82 Å³ per atom, 4.15 g/cm³", "Neighbours: K1 has 9 S at 3.14 to 3.89 Å and 1 Sb at 3.84 Å [1 more S at 4.51 Å]. K2 has 9 S at 3.26 to 3.70 Å. Sb1 and Sb8 have 5 S (3 at 2.42 to 2.55 and 2 at 3.09 to 3.30 Å) [SbS₃ trigonal pyramid; more S from 3.63 Å]. Sb2 and Sb7 have 5 S (4 at 2.41 to 2.89 and 1 at 3.22 to 3.24 Å) [more S from 3.41 Å]. Sb3 has 5 S at 2.45 to 2.75 Å [SbS₅ square pyramid]. Sb4, Sb5 and Sb10 have 4 S (3 at 2.44 to 2.58 and 1 at 3.03 to 3.18 Å) [SbS₄, all to one side, with angles of 78 to 174°; more S from 3.37 Å]. Sb6 has 4 S at 2.48 to 2.80 Å [SbS₄, all to one side, with angles of 80 to 161°]. Sb9 has 5 S (3 at 2.51 to 2.52 and 2 at 2.96 to 3.06 Å). S1 and S2 have 2 Sb at 2.48 to 2.52 Å (94 to 102° apart) and 1 K at 3.19 to 3.26 Å. S3 has 3 Sb (1 at 2.46, 1 at 2.73 and 1 at 2.74 Å) and 1 K at 3.17 Å. S4, S10, S11 and S15 have 2 Sb at 2.44 to 2.53 Å (97 to 116° apart) and 2 K at 3.23 to 3.44 Å. S5 and S12 have 4 Sb (2 at 2.45 to 2.64 and 2 at 3.09 to 3.30 Å, the nearest two 94° apart). S6 has 4 Sb (1 at 2.41 and 3 at 2.78 to 3.18 Å) and 1 K at 3.89 Å. S7 has 4 Sb (2 at 2.51 to 2.53 and 2 at 3.17 to 3.41 Å, the nearest two 119° apart) and 1 K at 3.80 Å. S8 has 4 Sb (1 at 2.44 and 3 at 2.80 to 3.24 Å) and 1 K at 3.36 Å. S9 has 3 Sb (1 at 2.52, 1 at 2.68 and 1 at 2.75 Å) and 1 K at 3.70 Å. S13 has 3 Sb (1 at 2.42, 1 at 2.75 and 1 at 2.96 Å) and 1 K at 3.14 Å. S14 has 3 Sb (1 at 2.51, 1 at 2.55 and 1 at 2.89 Å, the nearest two 98° apart) and 1 K at 3.34 Å. S16 has 4 Sb (2 at 2.46 to 2.66 and 2 at 3.22 to 3.41 Å, the nearest two 92° apart) and 1 K at 3.56 Å. The shortest Sb–Sb distance is 3.64 Å.", "DFT ends in this structure both from the starting structure and from a learned potential's guess.", "Formation energy: −0.488 eV per atom, from bcc K (space group Im-3m), rhombohedral Sb (space group R-3m) and orthorhombic S₈ (space group Fddd).", "Magnetism: no moments survive from a start with parallel spins.", "Band gap (r²SCAN+rVV10): 1.77 eV, indirect, from a point near k = (0.26, 0, 0.16) to a point near k = (0.17, 0.03, 0.15). At their nearest, the two edges' k-points lie 0.09 Å⁻¹ apart. The least direct gap is 1.79 eV, at a point near k = (0.23, 0.06, 0.14). Here k is in the reciprocal axes of the conventional cell.", "Band gap in r²SCAN+rVV10, with spin–orbit coupling: 1.70 eV, against 1.77 eV without it. With it the least direct gap is 1.71 eV.", "In r²SCAN+rVV10 the coupling raises the formation energy by 0.008 eV per atom, to −0.480."]}, "run_times": {"this_calculation": ["The learned potential PET-MAD, first guess at the structure, which DFT may not use (56 atoms): 15 s on 4 vCPUs (Intel Xeon).", "r²SCAN+rVV10 single point, 4 runs (56 atoms): from 18 s (6 k-points) to 60 s (36 k-points) on 16 vCPUs (Intel Xeon), summing to 2.7 min.", "r²SCAN+rVV10 relaxation, 2 runs (56 atoms): 53 s (6 k-points, 6 steps) and 83 s (8 k-points, 9 steps) on 16 vCPUs (AMD EPYC).", "r²SCAN+rVV10 single point with band energies, 3 runs (56 atoms, 8 k-points): from 54 s (bands at 28 k-points) to 82 s (bands at 44 k-points) on 16 vCPUs, summing to 3.5 min.", "r²SCAN+rVV10+SOC single point with band energies (56 atoms, 6 k-points, bands at 14 k-points): 3.1 min on 16 vCPUs (Intel Xeon).", "Together these used 3.1 vCPU-hours."]}}